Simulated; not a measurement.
{"material": "amorphous SiO₂/largely crystalline HfO₂ with an oxide layer of 75% Tb and 25% Pr", "family": "dipole layers between amorphous silica and largely crystalline hafnia", "design": {"dopant": "Pr", "codopant": "Tb", "share": 75}, "added_cations_1e14_per_cm2": {"Pr": 1.81, "Tb": 5.44}, "method": "Learned potentials made this structure. NEP89 quenched the two films, and PET-MAD relaxed them, and then, with every mass set to 25 u, melted the middle of the stack at 5000 K, held it at 3200 K for 4.5 ps, cooled it to 1400 K in 9 ps and then to 100 K, and relaxed it. r²SCAN in our DFT code at 500 eV (PAW, Γ point, dipole correction) then relaxed it for up to 12 steps, towards 0.12 eV/Å. Atoms tagged 0 stayed where the potentials put them, and those tagged 2 moved as one body. The undoped stacks' and crystalline oxides' values were calculated beforehand in our DFT code, with the same PAW files. A threshold shift is the vacuum step of a blank, which is the same stack with a layer of HfO₂, less this stack's. The learned potential is poor for open 4f shells, so it melted La in place of Pr, and only the DFT relaxation tells the two apart. There Pr is trivalent, with its 4f electrons held in the core, so their levels are left out of the gap. The learned potential is poor for open 4f shells, so it melted Y in place of Tb, and only the DFT relaxation tells the two apart. There Tb is trivalent, with its 4f electrons held in the core, so their levels are left out of the gap.", "check_against_measurements": "This method missed its check: for six elements, differences between mean shifts were 0.32 V off, where 0.25 was allowed and predicting no change gives 0.44. That supports a large change's direction, and not its size. The other quantities are unchecked. No measured shift was compared for Pr. No measured shift was compared for Tb.", "limits": "There is no silicon channel, gate metal or fixed charge, and the layer was put at the interface by hand. The potentials have no explicit long-range electrostatics. PET-MAD's energies favour large dipoles more than r²SCAN's do, so it probably exaggerates differences between layers. The slab's free faces can set its gap. The melt's height is fixed by an assumed volume for each oxide, which the added thickness mostly repeats.", "note": "This is one small glass. Its step scatters from glass to glass by 0.6 to 1.2 V, depending on the layer, so only the mean of many is a prediction. A state's shares are as our DFT code divides it among the atoms, and another division would give other shares.", "caution": "Some of these results are doubtful; see the notes after them.", "zero_of_the_shifts": "The blank only adds HfO₂ to HfO₂, which should shift nothing, yet its vacuum step lies 0.26 ± 0.05 V from that of the stack with no layer, for an unknown cause. So the zero of these shifts is unsure by about that much, and those from the blank were mostly more negative than the measured ones.", "threshold_shift_of_all_cells_V": {"mean": -0.464, "standard_error": 0.074, "cells": 128, "mean_from_the_stack_with_no_layer": -0.199}, "r2SCAN": {"vacuum_step_hafnia_less_silica_eV": -0.613, "slab_gap_eV": 4.421, "highest_filled_state_shares": {"O": 0.93, "Si": 0.0, "Hf": 0.01, "Tb": 0.05, "Pr": 0.0}, "lowest_empty_state_shares": {"O": 0.61, "Si": 0.1, "Hf": 0.19, "Tb": 0.08, "Pr": 0.02}, "threshold_shift_V": -1.177, "largest_force_left_eV_per_angstrom": 0.084, "dopants": {"Pr": {"effective_coordination_number": 4.97, "oxygen_bond_angstrom": 2.378, "share_of_its_oxygens_on_Si": 0.67, "share_of_its_oxygens_on_Hf": 0.22}, "Tb": {"effective_coordination_number": 5.2, "oxygen_bond_angstrom": 2.273, "share_of_its_oxygens_on_Si": 0.32, "share_of_its_oxygens_on_Hf": 0.76}}, "Si_O_Si_bridges": 42, "oxygens_on_one_Si": 13, "O_O_bonds": 0}, "structure_from_the_learned_potentials": {"cell_angstrom": [10.5, 10.5, 29.0], "elements": "O O Si O Si O Si O O O O Si O Si O O Si O O O O O O Si O O O O Si O O O Si Si Si O O Si O O Si O Si O O Si Si O O Si O Si Si O Si Si O O O O O O O O O O O Si O O Si Si Hf O O Hf O Hf Hf O O O O O O Hf O Hf O O O O O Hf Hf O Hf Hf O O Hf Hf O O Hf Hf Hf O O Hf O Hf O O O O O O Hf Hf O O O Hf O Hf O O O O O O O O O O O O Hf O O O Hf Hf Tb O O Pr O O O Tb O O O Tb O O O Tb Tb Pr O Tb", "tags": "11100011000100101010111111001111011110100100110001010000101110011011010122222211221222221121222212211121121121211122221212121121112111112112112111111111111111111111", "positions_angstrom": [[6.316, 2.664, 10.203], [2.825, 5.775, 9.865], [1.288, 6.062, 10.591], [10.055, 2.446, 8.907], [4.059, 4.326, 5.957], [10.076, 6.903, 7.749], [3.136, 7.73, 12.625], [9.545, 2.286, 15.178], [9.13, 8.247, 5.87], [6.52, 6.773, 7.712], [8.006, 0.011, 5.802], [5.462, 8.996, 11.228], [5.602, 4.932, 5.891], [1.937, 6.441, 5.649], [1.136, 7.451, 9.681], [5.473, 0.71, 6.54], [7.295, 7.672, 13.369], [7.048, 4.171, 7.944], [7.842, 6.609, 12.263], [9.766, 10.467, 7.655], [8.963, 0.419, 10.126], [5.623, 8.142, 9.874], [0.175, 10.253, 12.073], [3.07, 1.803, 9.352], [5.282, 5.051, 9.543], [1.49, 1.327, 16.299], [3.003, 5.303, 5.111], [2.064, 6.485, 7.274], [9.501, 0.78, 11.618], [6.852, 6.873, 14.708], [3.496, 3.3, 9.602], [4.061, 6.779, 13.486], [3.913, 1.186, 6.384], [8.517, 6.341, 10.782], [6.636, 4.157, 9.528], [6.118, 10.472, 10.978], [10.09, 6.287, 11.155], [9.46, 9.825, 6.165], [7.841, 4.893, 10.351], [7.665, 1.368, 7.997], [1.809, 9.397, 5.906], [8.073, 7.502, 9.706], [6.841, 5.403, 6.888], [6.835, 9.361, 7.916], [8.337, 0.832, 12.704], [0.413, 2.864, 10.224], [6.793, 7.977, 8.771], [0.389, 10.054, 5.381], [3.007, 0.001, 5.674], [5.535, 1.483, 11.02], [3.948, 2.685, 5.665], [3.746, 4.778, 9.049], [1.074, 7.456, 8.11], [0.328, 6.162, 5.344], [9.141, 1.09, 8.671], [9.542, 6.713, 6.222], [1.337, 2.118, 13.81], [3.537, 4.511, 7.438], [4.039, 1.054, 10.428], [5.248, 1.906, 12.563], [0.88, 4.388, 10.34], [3.166, 1.264, 7.829], [1.465, 8.93, 7.469], [4.313, 2.262, 14.964], [3.868, 8.803, 11.572], [2.218, 7.992, 5.144], [10.095, 2.341, 11.523], [0.689, 2.336, 15.272], [8.254, 5.712, 6.109], [1.633, 1.709, 10.121], [6.946, 0.243, 7.046], [5.601, 2.587, 14.03], [9.738, 8.718, 23.452], [2.735, 2.221, 21.883], [7.984, 4.625, 23.878], [7.987, 0.811, 22.363], [9.733, 2.223, 21.88], [4.486, 0.811, 22.366], [3.082, 2.744, 16.53], [9.46, 6.307, 18.142], [2.735, 7.468, 21.866], [0.986, 9.863, 23.884], [7.988, 8.744, 19.966], [7.99, 9.867, 23.884], [9.737, 4.941, 22.064], [6.237, 8.72, 23.456], [6.235, 10.195, 22.074], [0.988, 6.056, 22.346], [9.24, 1.194, 18.058], [7.963, 0.946, 20.232], [4.483, 9.866, 23.889], [2.979, 9.172, 17.917], [9.742, 7.469, 21.864], [2.737, 3.474, 23.464], [6.236, 3.477, 23.459], [7.984, 2.181, 23.835], [2.888, 2.279, 19.755], [9.735, 3.475, 23.462], [9.738, 10.195, 22.068], [3.567, 1.439, 17.969], [4.579, 10.157, 18.549], [6.239, 2.367, 19.803], [4.488, 2.179, 23.84], [6.3, 1.043, 18.231], [7.916, 10.123, 18.433], [0.986, 0.81, 22.362], [9.637, 2.252, 19.712], [7.927, 6.23, 20.212], [0.986, 7.42, 23.822], [4.482, 5.036, 18.566], [0.987, 4.619, 23.88], [7.98, 4.906, 18.631], [8.025, 4.649, 16.373], [2.907, 6.368, 18.184], [6.236, 4.942, 22.058], [7.989, 7.426, 23.817], [6.232, 2.222, 21.879], [2.738, 4.939, 22.066], [2.642, 7.736, 19.636], [7.987, 6.06, 22.344], [4.158, 4.523, 16.557], [4.488, 4.623, 23.88], [4.52, 3.554, 19.982], [2.736, 8.717, 23.454], [1.027, 1.504, 20.105], [8.732, 0.205, 14.587], [0.982, 2.176, 23.837], [6.178, 8.966, 18.129], [0.953, 6.344, 20.129], [4.495, 0.969, 20.237], [6.238, 7.472, 21.865], [7.749, 0.046, 16.258], [2.474, 3.724, 18.398], [9.855, 3.816, 18.468], [9.312, 8.817, 17.755], [7.948, 3.481, 20.086], [4.49, 7.426, 23.817], [4.45, 8.787, 20.022], [6.211, 7.614, 19.747], [2.736, 10.194, 22.07], [6.342, 3.63, 18.158], [4.522, 6.282, 20.22], [4.487, 6.058, 22.345], [9.754, 7.659, 19.683], [0.961, 5.293, 17.682], [10.472, 9.964, 15.012], [7.006, 2.108, 14.678], [2.224, 0.529, 12.607], [5.942, 4.182, 13.836], [6.175, 8.514, 12.59], [0.546, 7.431, 16.143], [8.326, 4.296, 14.29], [1.917, 6.758, 12.017], [1.297, 3.762, 15.9], [0.892, 8.793, 19.376], [0.877, 9.485, 17.058], [8.425, 8.685, 13.957], [9.552, 5.975, 14.429], [2.346, 8.83, 13.532], [7.658, 2.281, 16.786], [5.032, 5.745, 15.001], [0.216, 7.825, 13.649], [6.21, 6.198, 18.215], [8.809, 7.098, 16.209]]}, "structure_after_r2SCAN": {"cell_angstrom": [10.5, 10.5, 29.0], "elements": "O O Si O Si O Si O O O O Si O Si O O Si O O O O O O Si O O O O Si O O O Si Si Si O O Si O O Si O Si O O Si Si O O Si O Si Si O Si Si O O O O O O O O O O O Si O O Si Si Hf O O Hf O Hf Hf O O O O O O Hf O Hf O O O O O Hf Hf O Hf Hf O O Hf Hf O O Hf Hf Hf O O Hf O Hf O O O O O O Hf Hf O O O Hf O Hf O O O O O O O O O O O O Hf O O O Hf Hf Tb O O Pr O O O Tb O O O Tb O O O Tb Tb Pr O Tb", "tags": "11100011000100101010111111001111011110100100110001010000101110011011010122222211221222221121222212211121121121211122221212121121112111112112112111111111111111111111", "positions_angstrom": [[6.287, 2.609, 10.172], [2.789, 5.727, 9.859], [1.257, 6.034, 10.596], [10.055, 2.446, 8.907], [4.059, 4.326, 5.957], [10.076, 6.903, 7.749], [3.103, 7.657, 12.648], [9.381, 2.081, 15.076], [9.13, 8.247, 5.87], [6.52, 6.773, 7.712], [8.006, 0.011, 5.802], [5.417, 8.941, 11.217], [5.602, 4.932, 5.891], [1.937, 6.441, 5.649], [1.137, 7.431, 9.68], [5.473, 0.71, 6.54], [7.214, 7.525, 13.311], [7.048, 4.171, 7.944], [7.722, 6.467, 12.195], [9.766, 10.467, 7.655], [8.951, 0.371, 10.09], [5.593, 8.122, 9.845], [0.191, 10.158, 11.966], [3.038, 1.782, 9.349], [5.273, 5.02, 9.554], [1.276, 1.12, 16.261], [3.003, 5.303, 5.111], [2.064, 6.485, 7.274], [9.505, 0.69, 11.583], [6.774, 6.756, 14.664], [3.5, 3.262, 9.601], [4.025, 6.697, 13.5], [3.913, 1.186, 6.384], [8.482, 6.276, 10.757], [6.619, 4.111, 9.518], [6.073, 10.421, 10.99], [10.051, 6.282, 11.141], [9.46, 9.825, 6.165], [7.861, 4.811, 10.31], [7.665, 1.368, 7.997], [1.809, 9.397, 5.906], [8.054, 7.468, 9.707], [6.841, 5.403, 6.888], [6.835, 9.361, 7.916], [8.309, 0.68, 12.628], [0.382, 2.837, 10.255], [6.793, 7.977, 8.771], [0.389, 10.054, 5.381], [3.007, 0.001, 5.674], [5.479, 1.426, 10.967], [3.948, 2.685, 5.665], [3.738, 4.749, 9.059], [1.074, 7.456, 8.11], [0.328, 6.162, 5.344], [9.141, 1.09, 8.671], [9.542, 6.713, 6.222], [1.246, 1.936, 13.774], [3.537, 4.511, 7.438], [4.009, 0.96, 10.348], [5.08, 1.879, 12.469], [0.842, 4.359, 10.39], [3.166, 1.264, 7.829], [1.465, 8.93, 7.469], [4.15, 2.009, 14.873], [3.827, 8.733, 11.579], [2.218, 7.992, 5.144], [10.04, 2.277, 11.518], [0.521, 2.124, 15.196], [8.254, 5.712, 6.109], [1.616, 1.696, 10.141], [6.946, 0.243, 7.046], [5.437, 2.432, 13.981], [9.567, 8.406, 23.323], [2.564, 1.909, 21.754], [7.812, 4.313, 23.75], [7.816, 0.499, 22.234], [9.562, 1.911, 21.751], [4.314, 0.499, 22.238], [2.902, 2.505, 16.435], [9.301, 6.085, 18.016], [2.564, 7.157, 21.738], [0.815, 9.551, 23.755], [7.823, 8.462, 19.844], [7.818, 9.555, 23.755], [9.566, 4.63, 21.935], [6.066, 8.408, 23.327], [6.064, 9.884, 21.945], [0.817, 5.745, 22.218], [9.009, 1.014, 17.92], [7.792, 0.654, 20.107], [4.312, 9.555, 23.76], [2.83, 8.89, 17.8], [9.57, 7.157, 21.735], [2.566, 3.162, 23.336], [6.065, 3.166, 23.331], [7.813, 1.869, 23.707], [2.717, 1.978, 19.631], [9.564, 3.164, 23.333], [9.567, 9.884, 21.939], [3.401, 1.161, 17.837], [4.42, 9.874, 18.424], [6.059, 2.087, 19.692], [4.317, 1.867, 23.711], [6.109, 0.778, 18.109], [7.746, 9.871, 18.322], [0.816, 0.498, 22.233], [9.471, 1.991, 19.597], [7.754, 5.942, 20.082], [0.815, 7.109, 23.693], [4.336, 4.727, 18.476], [0.816, 4.307, 23.751], [7.847, 4.637, 18.51], [7.886, 4.376, 16.307], [2.779, 6.104, 18.068], [6.065, 4.631, 21.93], [7.818, 7.115, 23.689], [6.061, 1.91, 21.75], [2.567, 4.628, 21.937], [2.504, 7.454, 19.523], [7.816, 5.748, 22.216], [3.996, 4.248, 16.463], [4.317, 4.312, 23.751], [4.344, 3.249, 19.898], [2.565, 8.406, 23.325], [0.853, 1.199, 19.965], [8.609, 0.009, 14.504], [0.811, 1.864, 23.708], [6.032, 8.694, 18.005], [0.795, 6.055, 19.98], [4.315, 0.665, 20.11], [6.067, 7.16, 21.737], [7.588, -0.243, 16.147], [2.326, 3.454, 18.308], [9.756, 3.618, 18.479], [9.214, 8.624, 17.701], [7.77, 3.19, 19.946], [4.319, 7.114, 23.689], [4.305, 8.499, 19.897], [6.06, 7.327, 19.613], [2.565, 9.882, 21.942], [6.142, 3.388, 18.073], [4.374, 5.986, 20.1], [4.316, 5.746, 22.216], [9.61, 7.411, 19.574], [0.821, 5.053, 17.619], [10.352, 9.804, 14.918], [6.827, 1.834, 14.544], [2.237, 0.404, 12.544], [5.804, 4.03, 13.913], [6.124, 8.435, 12.569], [0.423, 7.327, 16.005], [8.246, 4.088, 14.225], [1.878, 6.695, 12.028], [1.111, 3.549, 15.836], [0.765, 8.531, 19.319], [0.75, 9.342, 16.992], [8.392, 8.5, 13.847], [9.425, 5.805, 14.356], [2.306, 8.758, 13.542], [7.395, 2.023, 16.664], [4.944, 5.651, 15.083], [0.164, 7.704, 13.63], [6.038, 5.942, 18.051], [8.693, 6.964, 16.114]]}, "notes_on_the_results": {"known_limit": "Where our DFT code holds a lanthanide's 4f shell in the core, it uses pslibrary's PAW files with an added f projector. That projector was set by agreement with VASP, so a repeat in VASP isn't wholly independent. "}, "run_times": ["melt and quench of 2 cells with the learned potential PET-MAD, 64 runs (164 atoms): 2,642 to 5,636 s each on 4 vCPUs (AMD EPYC, Intel Xeon).", "r²SCAN relaxation in our DFT code, 128 runs (164 atoms): 145 to 1,518 s each on 16 vCPUs (AMD EPYC, Intel Xeon).", "HSE06 single point in our DFT code, 4 runs (164 atoms): 459 to 726 s each on 16 vCPUs (AMD EPYC)."]}